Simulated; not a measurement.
{"formula": "PbV(OH)2F3", "space_group": "P-1", "property": "effective masses", "method": {"name": "r²SCAN+U+rVV10 without spin–orbit coupling or phonons, as the bare bands' conductivity masses, averaged over each edge's carriers at 300 K", "program": "The DFT code and BoltzTraP2 26.3.1"}, "notes": ["A carrier's mass is the harmonic mean over directions.", "The distance to the next band is the least at one k-point, among the states within 0.1 eV of the edge.", "Spin–orbit coupling on its heavy atoms can change the masses markedly.", "The moments are held in their order, which a real crystal may have lost at 300 K. Another order, even of nearly the same energy, can halve or double a heavy mass.", "Values are capped at 50 mₑ. A heavier mass is only rough, and the interpolation's noise can make it far too light.", "These masses can depend strongly on the U, and with the same U two codes differed by a quarter in one of our tests. Real carriers in such a crystal may hop as small polarons, which are left out.", "The remaining notes are on the crystal's structure and ground state.", "In our tests on five chlorides and bromides, the gap in r²SCAN with a U was up to 1.5 eV too narrow. We have tested no fluoride, whose gap may be several eV too narrow.", "r²SCAN+U+rVV10 can choose the wrong magnetic order, or give one to a crystal that really has none."], "caution": "Some of these results are doubtful; see the notes after them.", "structure": {"cell": {"a": 5.132, "b": 6.24, "c": 6.988, "alpha": 74.61, "beta": 88.07, "gamma": 72.08}, "sites": [["Pb", "2i", 0.2063, 0.1839, 0.1877], ["V", "2i", 0.161, 0.3092, 0.6739], ["O", "2i", 0.1065, 0.6473, 0.5562], ["O", "2i", 0.1024, 0.6063, 0.1252], ["H", "2i", 0.2742, 0.6934, 0.5421], ["H", "2i", 0.2744, 0.6445, 0.1256], ["F", "2i", 0.2021, 0.9827, 0.7807], ["F", "2i", 0.4459, 0.278, 0.8739], ["F", "2i", 0.4427, 0.2375, 0.4889]], "relaxed_in": "r²SCAN+U+rVV10 (U = 1 eV on V)", "starting_structure": "a calculated one from the Open Quantum Materials Database"}, "values": {"electron_mass_mₑ": "over 50", "electron_masses_by_direction_mₑ": {"at 2° from b": 22, "at 18° from the normal to the bc plane": "over 50", "at 15° from the normal to the ab plane": "over 50"}, "electron_mass_within_layers_mₑ": 42, "electron_density_of_states_mass_mₑ": 22, "effective_density_of_conduction_states_at_300_K_per_cm3": 2.7e+21, "distance_to_the_next_conduction_band_of_its_spin_eV": 0.0, "hole_mass_mₑ": 9.8, "hole_masses_by_direction_mₑ": {"at 5° from c": 4.6, "at 11° from b": 12, "at 2° from the normal to the bc plane": "over 50"}, "hole_mass_within_layers_mₑ": 6.7, "hole_density_of_states_mass_mₑ": 8.0, "effective_density_of_valence_states_at_300_K_per_cm3": 5.7e+20, "distance_to_the_next_valence_band_of_its_spin_eV": 0.02}, "ground_state": {"method": "r²SCAN+U+rVV10", "program": "dft", "energy_above_hull_meV_per_atom": 4, "magnetic_order": "antiferromagnetic"}, "notes_on_the_results": {"notes": ["Electrons: 22.2 mₑ at 2° from b, 270 at 18° from the normal to the bc plane and 520 at 15° from the normal to the ab plane, with a harmonic mean of 59. Within the layers the mass runs from 22.2 mₑ along b to 480 at 3° from the normal to the ab plane, with a harmonic mean of 42.5, or 30.8 with the heavier counted as 50. Their density-of-states mass, with all bands and valleys, is 22.5 mₑ. At the edge's own wavevector, the next band of its spin lies 0.03 eV higher. Among the states within 0.1 eV of the edge, that vertical distance falls to zero.", "Holes: 4.58 mₑ at 5° from c, 12.3 at 11° from b and 160 at 2° from the normal to the bc plane, with a harmonic mean of 9.80. Within the layers the mass runs from 4.58 mₑ at 5° from c to 12.3 at 11° from b, with a harmonic mean of 6.68. Their density-of-states mass, with all bands and valleys, is 7.99 mₑ. At the edge's own wavevector, the next band of its spin lies 0.16 eV lower. Among the states within 0.1 eV of the edge, that vertical distance falls to about 0.02 eV.", "The gap of these bands, 1.79 eV, is well under HSE06's, 3.43, but HSE06 can overstate the gaps of such compounds, so either may be the nearer.", "The magnetic cell is twice as large as the crystal's primitive cell. That folds the bands, so the next band can be the same one, brought from another wavevector."], "on_the_method": {"known_error": "We have no test on magnets or on bands as narrow as its electrons' and holes', whose masses depend strongly on the functional and the U, and whose real carriers often hop as small polarons."}}, "run_times": {"this_property": ["r²SCAN+U+rVV10 single point with band energies, 4 runs (36 atoms, 108 k-points, spin-polarised): from 78 s (bands at 71 k-points) to 4.3 min (bands at 320 k-points) on 16 vCPUs (Intel Xeon), summing to 11 min.", "BoltzTraP2, band interpolation and Boltzmann transport (36 atoms, 12 bands, 290 irreducible k-points): 4 s on 4 vCPUs (Intel Xeon).", "Together these used 3.0 vCPU-hours."]}}